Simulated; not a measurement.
{"formula": "CH8AsN3O4", "space_group": "P2_1/c", "property": "Bader charges", "method": {"name": "r²SCAN+rVV10, with Bader's analysis of the density", "program": "our DFT code", "known_error": "In our tests on over 100 crystals, our DFT code's and VASP's mean charges of an element differed by 0.01 e in the median, and by about 0.3 e at most, in perchlorates, where our DFT code's match a calculation with all the electrons."}, "notes": ["Sites are numbered by element in the order of the structure's list, and are given only where an element's atoms differ by 0.05 e or more.", "A Bader charge is not an oxidation state: in a salt it's usually smaller, and in an alloy it also counts how the atoms share the space.", "Our own script averages the atoms' charges, and gives any maximum of the density on a bond between two like atoms of a non-metal or metalloid to those atoms.", "The remaining notes are on the crystal's structure and ground state.", "In a crystal of molecules, the gap in r²SCAN+rVV10 was typically 35 to 45% narrower than by G₀W₀ in our tests."], "structure": {"cell": {"a": 5.968, "b": 13.267, "c": 7.753, "beta": 91.72}, "sites": [["C", "4e", 0.1065, 0.1197, 0.0472], ["H", "4e", 0.0887, 0.1475, 0.3025], ["H", "4e", 0.0895, 0.1032, 0.7882], ["H", "4e", 0.139, 0.6668, 0.6283], ["H", "4e", 0.1466, 0.6849, 0.318], ["H", "4e", 0.2604, 0.5369, 0.0636], ["H", "4e", 0.3862, 0.0618, 0.173], ["H", "4e", 0.3811, 0.0599, 0.9454], ["H", "4e", 0.4594, 0.2192, 0.3591], ["As", "4e", 0.4661, 0.6325, 0.8903], ["O", "4e", 0.2186, 0.5888, 0.9743], ["O", "4e", 0.3835, 0.7249, 0.7582], ["O", "4e", 0.3883, 0.0409, 0.7013], ["O", "4e", 0.368, 0.1746, 0.4384], ["N", "4e", 0.0012, 0.1465, 0.1886], ["N", "4e", 0.0095, 0.1305, 0.8917], ["N", "4e", 0.3111, 0.0797, 0.0583]], "relaxed_in": "r²SCAN+rVV10", "starting_structure": "a measured one from the Crystallography Open Database"}, "values": {"mean_charges_e": {"C": 1.86, "H": 0.53, "As": 2.81, "O": -1.24, "N": -1.33}, "charges_of_unlike_sites_e": {"H1": 0.5, "H2": 0.49, "H3": 0.5, "H4": 0.5, "H5": 0.65, "H6": 0.49, "H7": 0.49, "H8": 0.66}, "mean_basin_volumes_Å3": {"C": 4.2, "H": 2.5, "As": 8.0, "O": 17.6, "N": 16.8}}, "ground_state": {"method": "r²SCAN+rVV10", "program": "our DFT code", "energy_above_hull_meV_per_atom": 56, "magnetic_order": "none"}, "notes_on_the_results": {"notes": ["The remaining notes are on the crystal's structure and ground state.", "Its volume ends 6% smaller than in the measured structure from which it began. The calculation leaves out thermal and zero-point expansion."]}, "run_times": {"this_property": ["Our DFT code, r²SCAN+rVV10 single point with Bader charges (68 atoms, 84 k-points): 31 s on 16 vCPUs (AMD EPYC)."]}}